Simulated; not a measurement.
{"material": "amorphous Ge₂₇As₆Se₄₀Te₂₇", "family": "selector and phase-change alloys", "design": {"base": "Se", "second": "As", "second_percent": 6, "third": "Ge", "third_percent": 27, "fourth": "Te", "fourth_percent": 27}, "nominal_atomic_percent": {"As": 6.0, "Ge": 27.0, "Se": 40.0, "Te": 27.0}, "method": "A learned potential (a NEP) cooled 6 melts of about 100 atoms (starting temperature 1200 K) at 0.7 K/ps, under 0.3 GPa, and another, PET-MAD, annealed them. r²SCAN+rVV10 then relaxed each glass's atoms and volume at 0 K. The melts were cooled under a load, which was chosen to bring six trial glasses near their measured densities. So fast a quench leaves more disorder than a real glass has, and the composition may really crystallise or unmix. VASP then calculated the cells in r²SCAN+rVV10 at one k-point, without spin. A cell counts as relaxed if no force is over 0.15 eV/Å. A learned potential proposes how the ions follow a strain or a field, and directions in which it slides are pinned. That can leave one cell's modulus a fifth too high. The moduli are Voigt's averages, an upper bound. Neighbours are counted within 0.4 Å of the sum of their covalent radii but not across four-membered rings, and their means are over the atoms. The mean bond length averages each kind of bond's median. The formation energy is from the elements' crystals and molecules, whose runs had their own cutoff and k-meshes, with no correction. The electrons' responses are plain r²SCAN's. The spectrum is of independent electrons on a finer mesh, with the empty bands raised by HSE06's shift. Tauc's line is fitted where α is 100,000 to 400,000 per cm. The index is at 1550 nm, from that spectrum alone. The index leaves out the defects' absorption, below the Tauc gap or under 0.25 eV in r²SCAN. A nearly gapless cell's index can be a fifth from the others'.", "check_against_measurements": {"summary": "Against measurements on chalcogenide films and glasses, this method's mean error, and its root-mean-square error in a change, were: density 3% low and 4% (32 cases, and 1 with no value); Young's modulus 14% low and 20% (32 cases); index 7% high and 11% (18 cases); dielectric constant κ 4% high and 24% (8 cases, and 2 with no value); Tauc gap 22% low and 29% (27 cases). Over amorphous materials of all sorts, they were 1% high and 2% for 50 bond lengths, and 1% high and 13% for 53 coordination numbers. Between like materials the Tauc gap did no better than predicting no change. There were too few cases to judge dielectric constant κ. No formation energy or thermal conductivity was compared.", "properties": {"density": {"bar": "met", "least_change_taken_as_resolved": "10%"}, "Young's modulus": {"bar": "missed, with an error in a change of 20%, against a bar of 13% and 44% for predicting no change", "least_change_taken_as_resolved": "22%"}, "refractive index": {"bar": "missed, with an error in a change of 11%, against a bar of 3.5% and 22% for predicting no change", "least_change_taken_as_resolved": "13%"}, "mean bond length": {"bar": "missed, with an error in a change of 2.7% among films, against a bar of 2% and 22% for predicting no change", "least_change_taken_as_resolved": "4%"}, "mean coordination number": {"bar": "missed, with an error in a change of 13% (15% among films), against a bar of 10% and 69% for predicting no change", "least_change_taken_as_resolved": "17%"}}, "failed": {"Tauc gap, between like materials": "an error in a change of 29%, against a bar of 9% and 24% for predicting no change"}}, "remarks": ["Tauc's line is fitted to the cells' mean r²SCAN spectrum of independent electrons, raised by that much, where α is 100,000 to 400,000 cm⁻¹."], "density_g_per_cm3": {"mean": 4.716, "standard_error": 0.027, "cells": 6}, "youngs_modulus_gpa": {"mean": 17.971, "standard_error": 0.862, "cells": 6}, "refractive_index": {"mean": 3.211, "standard_error": 0.103, "cells": 4}, "static_dielectric_constant": {"mean": 13.103, "standard_error": 1.021, "cells": 3}, "tauc_gap_ev": {"mean": 0.996, "standard_error": 0.077, "cells": 4}, "mean_coordination": {"mean": 2.623, "standard_error": 0.01, "cells": 6}, "mean_bond_length_angstrom": {"mean": 2.494, "standard_error": 0.006, "cells": 6}, "formation_energy_ev_per_atom": {"mean": -0.083, "standard_error": 0.003, "cells": 6}, "reuss_lower_bound_on_youngs_modulus_gpa": 15.652, "neighbours": {"As": {"As": {"number": 0.167, "median_distance_angstrom": 2.61}, "Ge": {"number": 0.472, "median_distance_angstrom": 2.488}, "Se": {"number": 1.139, "median_distance_angstrom": 2.413}, "Te": {"number": 1.25, "median_distance_angstrom": 2.646}}, "Ge": {"As": {"number": 0.105, "median_distance_angstrom": 2.488}, "Ge": {"number": 0.099, "median_distance_angstrom": 2.533}, "Se": {"number": 2.623, "median_distance_angstrom": 2.387}, "Te": {"number": 1.031, "median_distance_angstrom": 2.615}}, "Se": {"As": {"number": 0.171, "median_distance_angstrom": 2.413}, "Ge": {"number": 1.771, "median_distance_angstrom": 2.387}, "Te": {"number": 0.088, "median_distance_angstrom": 2.632}}, "Te": {"As": {"number": 0.278, "median_distance_angstrom": 2.646}, "Ge": {"number": 1.031, "median_distance_angstrom": 2.615}, "Se": {"number": 0.13, "median_distance_angstrom": 2.632}, "Te": {"number": 0.728, "median_distance_angstrom": 2.806}}}, "spectrum": {"note": "Near and below the gap it includes the defect states that so fast a quench leaves.", "photon_energy_ev": [0.5, 1.0, 1.5, 2.0, 2.5, 3.0, 3.5, 4.0], "epsilon_2": [0.03, 1.344, 2.814, 5.673, 8.001, 8.686, 8.59, 8.354]}, "notes_on_the_results": {"remarks": ["Cell 4 gave no response to a field. The electrons didn't reach self-consistency.", "HSE06's highest filled and lowest empty levels at Γ, which may be a defect's, lie 1.08, 1.27, 1.14, 0.51 eV apart in the cells. It puts the six levels on each side of the gap 0.42 eV further apart, on average, than r²SCAN does.", "The cells' own indices are 3.193, 2.996, 3.155, 3.481, and those cells' mean density is 4.737 g/cm³."]}, "run_times": ["melt and quench on a learned NEP in LAMMPS, and an anneal on PET-MAD-S 1.6, 6 runs (100 atoms): 1,084 to 1,138 s each on 4 vCPUs (AMD EPYC).", "r²SCAN+rVV10 relaxation in VASP, 6 runs (100 atoms): 675 to 2,624 s each on 16 vCPUs (AMD EPYC).", "r²SCAN response to a field in VASP, 3 runs (100 atoms): 2,309 to 3,761 s each on 16 vCPUs (AMD EPYC).", "r²SCAN+rVV10 force constants in VASP, 3 runs (100 atoms): 563 to 852 s each on 16 vCPUs (AMD EPYC).", "r²SCAN+rVV10 elastic constants in VASP, 6 runs (100 atoms): 961 to 1,657 s each on 16 vCPUs (AMD EPYC, Intel Xeon).", "HSE06 levels in VASP, 4 runs (100 atoms): 180 to 243 s each on 16 vCPUs (AMD EPYC).", "r²SCAN optical spectrum in VASP, 4 runs (100 atoms): 615 to 1,044 s each on 16 vCPUs (AMD EPYC).", "r²SCAN response to a field in VASP, with no result: 7,709 s on 16 vCPUs (AMD EPYC)."]}